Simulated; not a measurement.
{"series": "on α-cristobalite SiO₂(101) with 4.9 single silanols per nm²: first TiF₄ binds at O–H and loses F as HF; and in this step HY replaces the grafted group's F with Y, releasing HF", "what_changes": "the molecule HY", "about": "These values are gathered from the members' own records, and the series may have further members that aren't given here. A pair of members is compared in the methods that have both. The methods disagree on it if two put it in opposite orders, each by more than any stated margin, and it's otherwise too close to tell if one is within that margin. Signs are counted likewise. A percentage is null where the mean size is within the margin. Agreement between methods doesn't show that they're right.", "quantities": [{"quantity": "the barrier from the lowest earlier minimum on the surface to the saddle, in eV", "methods_and_checks": [{"for": ["H₂O"], "about": "Plane-wave PAW DFT on slabs in VASP 6.6.1, with no zero-point terms. A learned potential proposed the structures, r²SCAN+rVV10 converged them, and any other method is a single point on those. This sort of step missed our check against measurements. Against 4 measured apparent activation energies, of silanes with silica's OH and of water with Al–CH₃, with zero-point terms added, r²SCAN+rVV10 was off by 0.27 eV on average (31% of their mean size), and too low in 2. On the same structures the error was 0.26 eV (30%) in HSE06-D3(BJ), 0.28 eV (33%) in rev-vdW-DF2, 0.48 eV (56%) in RPBE. Of 5 differences over 0.3 eV between those cases, r²SCAN+rVV10 had the right sign in 3, and was off by 0.45 eV (55%) on average. One reference was measured in supercritical CO₂, and one is our slope through two measured rates. No barrier of a metal precursor, or on a nitride, was checked. As a rough test of energies, one molecule's ligand exchanges in r²SCAN+rVV10 released this share of a whole cycle's measured heat, which includes the film's condensation: 72% for Al₂O₃. These checks, and any counts of repeated searches, are from calculations in our DFT code, another code. On our DFT code's structures for 81 cases, VASP's barriers and energies differed from that code's by a mean 0.016 eV in r²SCAN+rVV10 (1.4% of their mean size), by 0.009 eV or less in HSE06-D3(BJ) and RPBE (under 1%), and by 0.031 eV in rev-vdW-DF2 (3%). In the 38 quickest of 64 cases that were repeated whole, r²SCAN+rVV10's values differed by a median 0.013 eV (1%). But three of those searches ended with another path or site, and had values up to fourfold, or 1.5 eV, apart. RPBE has no dispersion term, so can put a state that dispersion binds, as it does a large adsorbed molecule, far too high. The methods' agreement is therefore also counted without it. A value “on a cluster” is a hybrid's on the slab, corrected to the named method on a cluster that is cut from it, and so isn't independent of that hybrid's."}, {"for": ["NH₃"], "about": "Plane-wave PAW DFT on slabs in VASP 6.6.1, with no zero-point terms. A learned potential proposed the structures, r²SCAN+rVV10 converged them, and any other method is a single point on those. This sort of step missed our check against measurements. Against 4 measured apparent activation energies, of silanes with silica's OH and of water with Al–CH₃, with zero-point terms added, r²SCAN+rVV10 was off by 0.27 eV on average (31% of their mean size), and too low in 2. On the same structures the error was 0.26 eV (30%) in HSE06-D3(BJ), 0.28 eV (33%) in rev-vdW-DF2, 0.48 eV (56%) in RPBE. Of 5 differences over 0.3 eV between those cases, r²SCAN+rVV10 had the right sign in 3, and was off by 0.45 eV (55%) on average. One reference was measured in supercritical CO₂, and one is our slope through two measured rates. No barrier of a metal precursor, or on a nitride, was checked. As a rough test of energies, one molecule's ligand exchanges in r²SCAN+rVV10 released this share of a whole cycle's measured heat, which includes the film's condensation: 72% for Al₂O₃. These checks, and any counts of repeated searches, are from calculations in our DFT code, another code. On our DFT code's structures for 81 cases, VASP's barriers and energies differed from that code's by a mean 0.016 eV in r²SCAN+rVV10 (1.4% of their mean size), by 0.009 eV or less in HSE06-D3(BJ) and RPBE (under 1%), and by 0.031 eV in rev-vdW-DF2 (3%). In the 38 quickest of 64 cases that were repeated whole, r²SCAN+rVV10's values differed by a median 0.013 eV (1%). But three of those searches ended with another path or site, and had values up to fourfold, or 1.5 eV, apart. RPBE has no dispersion term, so can put a state that dispersion binds, as it does a large adsorbed molecule, far too high. The methods' agreement is therefore also counted without it."}], "members": [{"member": "H₂O", "r²SCAN+rVV10": 0.63, "CCSD(T) on a cluster": 0.67, "HSE06-D3(BJ)": 0.61, "rev-vdW-DF2": 0.62, "RPBE": 0.57, "ωB97M-V on a cluster": 0.67}, {"member": "NH₃", "note": "Its own record lists a doubt.", "r²SCAN+rVV10": 1.54, "HSE06-D3(BJ)": 1.5, "rev-vdW-DF2": 1.38, "RPBE": 1.44}], "agreement": {"margin": 0.03, "all methods but CCSD(T) on a cluster and RPBE and ωB97M-V on a cluster": {"on_each_member's_sign": {"agree": 2, "disagree": 0}, "on_each_pair's_order": {"agree": 1, "disagree": 0}}, "all methods": {"on_each_member's_sign": {"agree": 2, "disagree": 0}, "on_each_pair's_order": {"agree": 1, "disagree": 0}}, "HSE06-D3(BJ) against r²SCAN+rVV10": {"on_each_member's_sign": {"agree": 2, "disagree": 0}, "on_each_pair's_order": {"agree": 1, "disagree": 0}, "mean_difference": -0.03, "mean_absolute_difference_as_percent_of_the_mean_size": 2.8, "mean_absolute_difference_in_changes_between_members_as_percent_of_their_mean_size": 2.2}, "rev-vdW-DF2 against r²SCAN+rVV10": {"on_each_member's_sign": {"agree": 2, "disagree": 0}, "on_each_pair's_order": {"agree": 1, "disagree": 0}, "mean_difference": -0.085, "mean_absolute_difference_as_percent_of_the_mean_size": 7.8, "mean_absolute_difference_in_changes_between_members_as_percent_of_their_mean_size": 16.5}, "RPBE against r²SCAN+rVV10": {"on_each_member's_sign": {"agree": 2, "disagree": 0}, "on_each_pair's_order": {"agree": 1, "disagree": 0}, "mean_difference": -0.08, "mean_absolute_difference_as_percent_of_the_mean_size": 7.4, "mean_absolute_difference_in_changes_between_members_as_percent_of_their_mean_size": 4.4}}}, {"quantity": "the largest rise on the whole way from the reactants to the products, any desorption included, in eV", "methods_and_checks": [{"for": ["H₂O"], "about": "Plane-wave PAW DFT on slabs in VASP 6.6.1, with no zero-point terms. A learned potential proposed the structures, r²SCAN+rVV10 converged them, and any other method is a single point on those. This sort of step missed our check against measurements. Against 4 measured apparent activation energies, of silanes with silica's OH and of water with Al–CH₃, with zero-point terms added, r²SCAN+rVV10 was off by 0.27 eV on average (31% of their mean size), and too low in 2. On the same structures the error was 0.26 eV (30%) in HSE06-D3(BJ), 0.28 eV (33%) in rev-vdW-DF2, 0.48 eV (56%) in RPBE. Of 5 differences over 0.3 eV between those cases, r²SCAN+rVV10 had the right sign in 3, and was off by 0.45 eV (55%) on average. One reference was measured in supercritical CO₂, and one is our slope through two measured rates. No barrier of a metal precursor, or on a nitride, was checked. As a rough test of energies, one molecule's ligand exchanges in r²SCAN+rVV10 released this share of a whole cycle's measured heat, which includes the film's condensation: 72% for Al₂O₃. These checks, and any counts of repeated searches, are from calculations in our DFT code, another code. On our DFT code's structures for 81 cases, VASP's barriers and energies differed from that code's by a mean 0.016 eV in r²SCAN+rVV10 (1.4% of their mean size), by 0.009 eV or less in HSE06-D3(BJ) and RPBE (under 1%), and by 0.031 eV in rev-vdW-DF2 (3%). In the 38 quickest of 64 cases that were repeated whole, r²SCAN+rVV10's values differed by a median 0.013 eV (1%). But three of those searches ended with another path or site, and had values up to fourfold, or 1.5 eV, apart. RPBE has no dispersion term, so can put a state that dispersion binds, as it does a large adsorbed molecule, far too high. The methods' agreement is therefore also counted without it. A value “on a cluster” is a hybrid's on the slab, corrected to the named method on a cluster that is cut from it, and so isn't independent of that hybrid's."}, {"for": ["NH₃"], "about": "Plane-wave PAW DFT on slabs in VASP 6.6.1, with no zero-point terms. A learned potential proposed the structures, r²SCAN+rVV10 converged them, and any other method is a single point on those. This sort of step missed our check against measurements. Against 4 measured apparent activation energies, of silanes with silica's OH and of water with Al–CH₃, with zero-point terms added, r²SCAN+rVV10 was off by 0.27 eV on average (31% of their mean size), and too low in 2. On the same structures the error was 0.26 eV (30%) in HSE06-D3(BJ), 0.28 eV (33%) in rev-vdW-DF2, 0.48 eV (56%) in RPBE. Of 5 differences over 0.3 eV between those cases, r²SCAN+rVV10 had the right sign in 3, and was off by 0.45 eV (55%) on average. One reference was measured in supercritical CO₂, and one is our slope through two measured rates. No barrier of a metal precursor, or on a nitride, was checked. As a rough test of energies, one molecule's ligand exchanges in r²SCAN+rVV10 released this share of a whole cycle's measured heat, which includes the film's condensation: 72% for Al₂O₃. These checks, and any counts of repeated searches, are from calculations in our DFT code, another code. On our DFT code's structures for 81 cases, VASP's barriers and energies differed from that code's by a mean 0.016 eV in r²SCAN+rVV10 (1.4% of their mean size), by 0.009 eV or less in HSE06-D3(BJ) and RPBE (under 1%), and by 0.031 eV in rev-vdW-DF2 (3%). In the 38 quickest of 64 cases that were repeated whole, r²SCAN+rVV10's values differed by a median 0.013 eV (1%). But three of those searches ended with another path or site, and had values up to fourfold, or 1.5 eV, apart. RPBE has no dispersion term, so can put a state that dispersion binds, as it does a large adsorbed molecule, far too high. The methods' agreement is therefore also counted without it."}], "members": [{"member": "H₂O", "r²SCAN+rVV10": 1.33, "CCSD(T) on a cluster": 1.17, "HSE06-D3(BJ)": 1.21, "rev-vdW-DF2": 1.2, "RPBE": 0.82, "ωB97M-V on a cluster": 1.21}, {"member": "NH₃", "note": "Its own record lists a doubt.", "r²SCAN+rVV10": 2.24, "HSE06-D3(BJ)": 2.05, "rev-vdW-DF2": 2.06, "RPBE": 1.76}], "agreement": {"margin": 0.03, "all methods but CCSD(T) on a cluster and RPBE and ωB97M-V on a cluster": {"on_each_member's_sign": {"agree": 2, "disagree": 0}, "on_each_pair's_order": {"agree": 1, "disagree": 0}}, "all methods": {"on_each_member's_sign": {"agree": 2, "disagree": 0}, "on_each_pair's_order": {"agree": 1, "disagree": 0}}, "HSE06-D3(BJ) against r²SCAN+rVV10": {"on_each_member's_sign": {"agree": 2, "disagree": 0}, "on_each_pair's_order": {"agree": 1, "disagree": 0}, "mean_difference": -0.155, "mean_absolute_difference_as_percent_of_the_mean_size": 8.7, "mean_absolute_difference_in_changes_between_members_as_percent_of_their_mean_size": 7.7}, "rev-vdW-DF2 against r²SCAN+rVV10": {"on_each_member's_sign": {"agree": 2, "disagree": 0}, "on_each_pair's_order": {"agree": 1, "disagree": 0}, "mean_difference": -0.155, "mean_absolute_difference_as_percent_of_the_mean_size": 8.7, "mean_absolute_difference_in_changes_between_members_as_percent_of_their_mean_size": 5.5}, "RPBE against r²SCAN+rVV10": {"on_each_member's_sign": {"agree": 2, "disagree": 0}, "on_each_pair's_order": {"agree": 1, "disagree": 0}, "mean_difference": -0.495, "mean_absolute_difference_as_percent_of_the_mean_size": 27.7, "mean_absolute_difference_in_changes_between_members_as_percent_of_their_mean_size": 3.3}}}, {"quantity": "the saddle's energy from the gas, in eV", "methods_and_checks": [{"for": ["H₂O"], "about": "Plane-wave PAW DFT on slabs in VASP 6.6.1, with no zero-point terms. A learned potential proposed the structures, r²SCAN+rVV10 converged them, and any other method is a single point on those. This sort of step missed our check against measurements. Against 4 measured apparent activation energies, of silanes with silica's OH and of water with Al–CH₃, with zero-point terms added, r²SCAN+rVV10 was off by 0.27 eV on average (31% of their mean size), and too low in 2. On the same structures the error was 0.26 eV (30%) in HSE06-D3(BJ), 0.28 eV (33%) in rev-vdW-DF2, 0.48 eV (56%) in RPBE. Of 5 differences over 0.3 eV between those cases, r²SCAN+rVV10 had the right sign in 3, and was off by 0.45 eV (55%) on average. One reference was measured in supercritical CO₂, and one is our slope through two measured rates. No barrier of a metal precursor, or on a nitride, was checked. As a rough test of energies, one molecule's ligand exchanges in r²SCAN+rVV10 released this share of a whole cycle's measured heat, which includes the film's condensation: 72% for Al₂O₃. These checks, and any counts of repeated searches, are from calculations in our DFT code, another code. On our DFT code's structures for 81 cases, VASP's barriers and energies differed from that code's by a mean 0.016 eV in r²SCAN+rVV10 (1.4% of their mean size), by 0.009 eV or less in HSE06-D3(BJ) and RPBE (under 1%), and by 0.031 eV in rev-vdW-DF2 (3%). In the 38 quickest of 64 cases that were repeated whole, r²SCAN+rVV10's values differed by a median 0.013 eV (1%). But three of those searches ended with another path or site, and had values up to fourfold, or 1.5 eV, apart. RPBE has no dispersion term, so can put a state that dispersion binds, as it does a large adsorbed molecule, far too high. The methods' agreement is therefore also counted without it. A value “on a cluster” is a hybrid's on the slab, corrected to the named method on a cluster that is cut from it, and so isn't independent of that hybrid's."}, {"for": ["NH₃"], "about": "Plane-wave PAW DFT on slabs in VASP 6.6.1, with no zero-point terms. A learned potential proposed the structures, r²SCAN+rVV10 converged them, and any other method is a single point on those. This sort of step missed our check against measurements. Against 4 measured apparent activation energies, of silanes with silica's OH and of water with Al–CH₃, with zero-point terms added, r²SCAN+rVV10 was off by 0.27 eV on average (31% of their mean size), and too low in 2. On the same structures the error was 0.26 eV (30%) in HSE06-D3(BJ), 0.28 eV (33%) in rev-vdW-DF2, 0.48 eV (56%) in RPBE. Of 5 differences over 0.3 eV between those cases, r²SCAN+rVV10 had the right sign in 3, and was off by 0.45 eV (55%) on average. One reference was measured in supercritical CO₂, and one is our slope through two measured rates. No barrier of a metal precursor, or on a nitride, was checked. As a rough test of energies, one molecule's ligand exchanges in r²SCAN+rVV10 released this share of a whole cycle's measured heat, which includes the film's condensation: 72% for Al₂O₃. These checks, and any counts of repeated searches, are from calculations in our DFT code, another code. On our DFT code's structures for 81 cases, VASP's barriers and energies differed from that code's by a mean 0.016 eV in r²SCAN+rVV10 (1.4% of their mean size), by 0.009 eV or less in HSE06-D3(BJ) and RPBE (under 1%), and by 0.031 eV in rev-vdW-DF2 (3%). In the 38 quickest of 64 cases that were repeated whole, r²SCAN+rVV10's values differed by a median 0.013 eV (1%). But three of those searches ended with another path or site, and had values up to fourfold, or 1.5 eV, apart. RPBE has no dispersion term, so can put a state that dispersion binds, as it does a large adsorbed molecule, far too high. The methods' agreement is therefore also counted without it."}], "members": [{"member": "H₂O", "r²SCAN+rVV10": -0.22, "CCSD(T) on a cluster": -0.09, "HSE06-D3(BJ)": -0.18, "rev-vdW-DF2": -0.15, "RPBE": 0.23, "ωB97M-V on a cluster": -0.09}, {"member": "NH₃", "note": "Its own record lists a doubt.", "r²SCAN+rVV10": 0.46, "HSE06-D3(BJ)": 0.51, "rev-vdW-DF2": 0.42, "RPBE": 0.91}], "agreement": {"margin": 0.03, "all methods but CCSD(T) on a cluster and RPBE and ωB97M-V on a cluster": {"on_each_member's_sign": {"agree": 2, "disagree": 0}, "on_each_pair's_order": {"agree": 1, "disagree": 0}}, "all methods": {"on_each_member's_sign": {"agree": 1, "disagree": 1}, "on_each_pair's_order": {"agree": 1, "disagree": 0}}, "HSE06-D3(BJ) against r²SCAN+rVV10": {"on_each_member's_sign": {"agree": 2, "disagree": 0}, "on_each_pair's_order": {"agree": 1, "disagree": 0}, "mean_difference": 0.045, "mean_absolute_difference_as_percent_of_the_mean_size": 13.2, "mean_absolute_difference_in_changes_between_members_as_percent_of_their_mean_size": 1.5}, "rev-vdW-DF2 against r²SCAN+rVV10": {"on_each_member's_sign": {"agree": 2, "disagree": 0}, "on_each_pair's_order": {"agree": 1, "disagree": 0}, "mean_difference": 0.015, "mean_absolute_difference_as_percent_of_the_mean_size": 16.2, "mean_absolute_difference_in_changes_between_members_as_percent_of_their_mean_size": 16.2}, "RPBE against r²SCAN+rVV10": {"on_each_member's_sign": {"agree": 1, "disagree": 1}, "on_each_pair's_order": {"agree": 1, "disagree": 0}, "mean_difference": 0.45, "mean_absolute_difference_as_percent_of_the_mean_size": 132.4, "mean_absolute_difference_in_changes_between_members_as_percent_of_their_mean_size": 0.0}}}, {"quantity": "the adsorption energy, in eV", "methods_and_checks": [{"for": ["H₂O"], "about": "Plane-wave PAW DFT on slabs in VASP 6.6.1, with no zero-point terms. A learned potential proposed the structures, r²SCAN+rVV10 converged them, and any other method is a single point on those. This sort of step missed our check against measurements. Against 4 measured apparent activation energies, of silanes with silica's OH and of water with Al–CH₃, with zero-point terms added, r²SCAN+rVV10 was off by 0.27 eV on average (31% of their mean size), and too low in 2. On the same structures the error was 0.26 eV (30%) in HSE06-D3(BJ), 0.28 eV (33%) in rev-vdW-DF2, 0.48 eV (56%) in RPBE. Of 5 differences over 0.3 eV between those cases, r²SCAN+rVV10 had the right sign in 3, and was off by 0.45 eV (55%) on average. One reference was measured in supercritical CO₂, and one is our slope through two measured rates. No barrier of a metal precursor, or on a nitride, was checked. As a rough test of energies, one molecule's ligand exchanges in r²SCAN+rVV10 released this share of a whole cycle's measured heat, which includes the film's condensation: 72% for Al₂O₃. These checks, and any counts of repeated searches, are from calculations in our DFT code, another code. On our DFT code's structures for 81 cases, VASP's barriers and energies differed from that code's by a mean 0.016 eV in r²SCAN+rVV10 (1.4% of their mean size), by 0.009 eV or less in HSE06-D3(BJ) and RPBE (under 1%), and by 0.031 eV in rev-vdW-DF2 (3%). In the 38 quickest of 64 cases that were repeated whole, r²SCAN+rVV10's values differed by a median 0.013 eV (1%). But three of those searches ended with another path or site, and had values up to fourfold, or 1.5 eV, apart. RPBE has no dispersion term, so can put a state that dispersion binds, as it does a large adsorbed molecule, far too high. The methods' agreement is therefore also counted without it. A value “on a cluster” is a hybrid's on the slab, corrected to the named method on a cluster that is cut from it, and so isn't independent of that hybrid's."}, {"for": ["NH₃"], "about": "Plane-wave PAW DFT on slabs in VASP 6.6.1, with no zero-point terms. A learned potential proposed the structures, r²SCAN+rVV10 converged them, and any other method is a single point on those. This sort of step missed our check against measurements. Against 4 measured apparent activation energies, of silanes with silica's OH and of water with Al–CH₃, with zero-point terms added, r²SCAN+rVV10 was off by 0.27 eV on average (31% of their mean size), and too low in 2. On the same structures the error was 0.26 eV (30%) in HSE06-D3(BJ), 0.28 eV (33%) in rev-vdW-DF2, 0.48 eV (56%) in RPBE. Of 5 differences over 0.3 eV between those cases, r²SCAN+rVV10 had the right sign in 3, and was off by 0.45 eV (55%) on average. One reference was measured in supercritical CO₂, and one is our slope through two measured rates. No barrier of a metal precursor, or on a nitride, was checked. As a rough test of energies, one molecule's ligand exchanges in r²SCAN+rVV10 released this share of a whole cycle's measured heat, which includes the film's condensation: 72% for Al₂O₃. These checks, and any counts of repeated searches, are from calculations in our DFT code, another code. On our DFT code's structures for 81 cases, VASP's barriers and energies differed from that code's by a mean 0.016 eV in r²SCAN+rVV10 (1.4% of their mean size), by 0.009 eV or less in HSE06-D3(BJ) and RPBE (under 1%), and by 0.031 eV in rev-vdW-DF2 (3%). In the 38 quickest of 64 cases that were repeated whole, r²SCAN+rVV10's values differed by a median 0.013 eV (1%). But three of those searches ended with another path or site, and had values up to fourfold, or 1.5 eV, apart. RPBE has no dispersion term, so can put a state that dispersion binds, as it does a large adsorbed molecule, far too high. The methods' agreement is therefore also counted without it."}], "members": [{"member": "H₂O", "r²SCAN+rVV10": -0.86, "CCSD(T) on a cluster": -0.75, "HSE06-D3(BJ)": -0.8, "rev-vdW-DF2": -0.77, "RPBE": -0.34, "ωB97M-V on a cluster": -0.76}, {"member": "NH₃", "note": "Its own record lists a doubt.", "r²SCAN+rVV10": -1.09, "HSE06-D3(BJ)": -0.99, "rev-vdW-DF2": -0.96, "RPBE": -0.53}], "agreement": {"margin": 0.03, "all methods but CCSD(T) on a cluster and RPBE and ωB97M-V on a cluster": {"on_each_member's_sign": {"agree": 2, "disagree": 0}, "on_each_pair's_order": {"agree": 1, "disagree": 0}}, "all methods": {"on_each_member's_sign": {"agree": 2, "disagree": 0}, "on_each_pair's_order": {"agree": 1, "disagree": 0}}, "HSE06-D3(BJ) against r²SCAN+rVV10": {"on_each_member's_sign": {"agree": 2, "disagree": 0}, "on_each_pair's_order": {"agree": 1, "disagree": 0}, "mean_difference": 0.08, "mean_absolute_difference_as_percent_of_the_mean_size": 8.2, "mean_absolute_difference_in_changes_between_members_as_percent_of_their_mean_size": 17.4}, "rev-vdW-DF2 against r²SCAN+rVV10": {"on_each_member's_sign": {"agree": 2, "disagree": 0}, "on_each_pair's_order": {"agree": 1, "disagree": 0}, "mean_difference": 0.11, "mean_absolute_difference_as_percent_of_the_mean_size": 11.3, "mean_absolute_difference_in_changes_between_members_as_percent_of_their_mean_size": 17.4}, "RPBE against r²SCAN+rVV10": {"on_each_member's_sign": {"agree": 2, "disagree": 0}, "on_each_pair's_order": {"agree": 1, "disagree": 0}, "mean_difference": 0.54, "mean_absolute_difference_as_percent_of_the_mean_size": 55.4, "mean_absolute_difference_in_changes_between_members_as_percent_of_their_mean_size": 17.4}}}, {"quantity": "the reaction energy, in eV", "methods_and_checks": [{"for": ["H₂O"], "about": "Plane-wave PAW DFT on slabs in VASP 6.6.1, with no zero-point terms. A learned potential proposed the structures, r²SCAN+rVV10 converged them, and any other method is a single point on those. This sort of step missed our check against measurements. Against 4 measured apparent activation energies, of silanes with silica's OH and of water with Al–CH₃, with zero-point terms added, r²SCAN+rVV10 was off by 0.27 eV on average (31% of their mean size), and too low in 2. On the same structures the error was 0.26 eV (30%) in HSE06-D3(BJ), 0.28 eV (33%) in rev-vdW-DF2, 0.48 eV (56%) in RPBE. Of 5 differences over 0.3 eV between those cases, r²SCAN+rVV10 had the right sign in 3, and was off by 0.45 eV (55%) on average. One reference was measured in supercritical CO₂, and one is our slope through two measured rates. No barrier of a metal precursor, or on a nitride, was checked. As a rough test of energies, one molecule's ligand exchanges in r²SCAN+rVV10 released this share of a whole cycle's measured heat, which includes the film's condensation: 72% for Al₂O₃. These checks, and any counts of repeated searches, are from calculations in our DFT code, another code. On our DFT code's structures for 81 cases, VASP's barriers and energies differed from that code's by a mean 0.016 eV in r²SCAN+rVV10 (1.4% of their mean size), by 0.009 eV or less in HSE06-D3(BJ) and RPBE (under 1%), and by 0.031 eV in rev-vdW-DF2 (3%). In the 38 quickest of 64 cases that were repeated whole, r²SCAN+rVV10's values differed by a median 0.013 eV (1%). But three of those searches ended with another path or site, and had values up to fourfold, or 1.5 eV, apart. RPBE has no dispersion term, so can put a state that dispersion binds, as it does a large adsorbed molecule, far too high. The methods' agreement is therefore also counted without it. A value “on a cluster” is a hybrid's on the slab, corrected to the named method on a cluster that is cut from it, and so isn't independent of that hybrid's."}, {"for": ["NH₃"], "about": "Plane-wave PAW DFT on slabs in VASP 6.6.1, with no zero-point terms. A learned potential proposed the structures, r²SCAN+rVV10 converged them, and any other method is a single point on those. This sort of step missed our check against measurements. Against 4 measured apparent activation energies, of silanes with silica's OH and of water with Al–CH₃, with zero-point terms added, r²SCAN+rVV10 was off by 0.27 eV on average (31% of their mean size), and too low in 2. On the same structures the error was 0.26 eV (30%) in HSE06-D3(BJ), 0.28 eV (33%) in rev-vdW-DF2, 0.48 eV (56%) in RPBE. Of 5 differences over 0.3 eV between those cases, r²SCAN+rVV10 had the right sign in 3, and was off by 0.45 eV (55%) on average. One reference was measured in supercritical CO₂, and one is our slope through two measured rates. No barrier of a metal precursor, or on a nitride, was checked. As a rough test of energies, one molecule's ligand exchanges in r²SCAN+rVV10 released this share of a whole cycle's measured heat, which includes the film's condensation: 72% for Al₂O₃. These checks, and any counts of repeated searches, are from calculations in our DFT code, another code. On our DFT code's structures for 81 cases, VASP's barriers and energies differed from that code's by a mean 0.016 eV in r²SCAN+rVV10 (1.4% of their mean size), by 0.009 eV or less in HSE06-D3(BJ) and RPBE (under 1%), and by 0.031 eV in rev-vdW-DF2 (3%). In the 38 quickest of 64 cases that were repeated whole, r²SCAN+rVV10's values differed by a median 0.013 eV (1%). But three of those searches ended with another path or site, and had values up to fourfold, or 1.5 eV, apart. RPBE has no dispersion term, so can put a state that dispersion binds, as it does a large adsorbed molecule, far too high. The methods' agreement is therefore also counted without it."}], "members": [{"member": "H₂O", "r²SCAN+rVV10": 0.47, "CCSD(T) on a cluster": 0.41, "HSE06-D3(BJ)": 0.42, "rev-vdW-DF2": 0.44, "RPBE": 0.48, "ωB97M-V on a cluster": 0.45}, {"member": "NH₃", "note": "Its own record lists a doubt.", "r²SCAN+rVV10": 1.02, "HSE06-D3(BJ)": 0.91, "rev-vdW-DF2": 0.95, "RPBE": 1.06}], "agreement": {"margin": 0.03, "all methods but CCSD(T) on a cluster and RPBE and ωB97M-V on a cluster": {"on_each_member's_sign": {"agree": 2, "disagree": 0}, "on_each_pair's_order": {"agree": 1, "disagree": 0}}, "all methods": {"on_each_member's_sign": {"agree": 2, "disagree": 0}, "on_each_pair's_order": {"agree": 1, "disagree": 0}}, "HSE06-D3(BJ) against r²SCAN+rVV10": {"on_each_member's_sign": {"agree": 2, "disagree": 0}, "on_each_pair's_order": {"agree": 1, "disagree": 0}, "mean_difference": -0.08, "mean_absolute_difference_as_percent_of_the_mean_size": 10.7, "mean_absolute_difference_in_changes_between_members_as_percent_of_their_mean_size": 10.9}, "rev-vdW-DF2 against r²SCAN+rVV10": {"on_each_member's_sign": {"agree": 2, "disagree": 0}, "on_each_pair's_order": {"agree": 1, "disagree": 0}, "mean_difference": -0.05, "mean_absolute_difference_as_percent_of_the_mean_size": 6.7, "mean_absolute_difference_in_changes_between_members_as_percent_of_their_mean_size": 7.3}, "RPBE against r²SCAN+rVV10": {"on_each_member's_sign": {"agree": 2, "disagree": 0}, "on_each_pair's_order": {"agree": 1, "disagree": 0}, "mean_difference": 0.025, "mean_absolute_difference_as_percent_of_the_mean_size": 3.4, "mean_absolute_difference_in_changes_between_members_as_percent_of_their_mean_size": 5.5}}}]}